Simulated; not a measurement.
{"formula": "CuGa2AsSe2", "space_group": "I-4m2", "property": "point defect", "of": {"defect": "As vacancy"}, "method": {"name": "r²SCAN supercell at one k-point, searched from several starting structures in PBEsol, corrected for its size, and set against HSE06's band edges", "program": "VASP 6.6.1, with our DFT code for the band edges and the permittivity, and pydefect 0.10.1 for the correction", "known_error": "Seven anion vacancies' levels were 0.6 eV from measured ones on average; formation energies were 0.5 eV off for Schottky and Frenkel pairs, nearly all in halides, and a like calculation of neutral oxygen vacancies was 0.8 eV off."}, "notes": ["Charges from +3 to −3 were calculated, in a supercell of 54 atoms whose images lie 11.9 Å apart. There, at one mean-value k-point, away from Γ, VASP relaxed 18 defect structures with PBEsol, and then, with r²SCAN, the best at each charge that the defect held. A relaxation stops, often at its first step in the second functional, once it is predicted to gain under 4 meV more in the first or 8 meV in the second, and that gain is counted. One that runs out of steps may have up to 50 meV left. The size correction (after Kumagai and Oba) uses a static permittivity of 11.2 to 12.2 by axis, from our DFT code's perturbation theory with r²SCAN. That functional gives this crystal a direct gap of only 0.19 eV, so the permittivity is a rough one, from a coarse k-mesh that avoids the points of high symmetry.", "The remaining notes are on the crystal's structure and ground state.", "r²SCAN puts Cu's and Ag's filled d levels too high, so such a compound's gap is typically 0.6 to 1.1 eV too narrow, and can close."], "caution": "Some of these results are doubtful; see the notes after them.", "values": {"host_band_gap_eV": 0.89, "stable_charges": null, "transition_levels": [{"charges": "0/-1", "above_valence_band_eV": null, "below_conduction_band_eV": null}], "formation_energy_with_fermi_level_at_valence_band_top_eV": {"0": null, "-1": 3.04, "-2": 4.78, "-3": 5.44}, "formation_energy_with_fermi_level_in_mid_gap_eV": null, "growth_for_these_energies": {"favours_the_defect": "most", "chemical_potentials_from_elements_at_0_K_eV": {"As": -0.43}, "in_equilibrium_with": ["the phases into which the crystal would decompose, in its place", "elemental Cu", "solid GaSe from the Materials Project"]}, "opposite_growth": {"chemical_potentials_from_elements_at_0_K_eV": {"As": 0.0}, "in_equilibrium_with": ["the phases into which the crystal would decompose, in its place", "elemental As"], "adds_to_formation_energy_eV": 0.43}}, "structure": {"cell": {"a": 3.963, "c": 16.921}, "sites": [["Cu", "2a", 0, 0, 0], ["Ga", "4e", 0, 0, 0.3337], ["As", "2c", 0, 0.5, 0.25], ["Se", "4f", 0, 0.5, 0.5803]], "relaxed_in": "r²SCAN", "starting_structure": "a calculated one, made by putting other elements into a structure from the Materials Project or the Crystallography Open Database and relaxing it with the learned potential PET-OMat"}, "ground_state": {"method": "r²SCAN", "program": "our DFT code", "energy_above_hull_meV_per_atom": 12, "magnetic_order": "none"}, "notes_on_the_results": {"notes": ["Aligned by the mean electrostatic potential, HSE06's valence-band top lies 0.51 eV below r²SCAN's, and its conduction-band bottom 0.19 eV above r²SCAN's, whose gap is 0.19 eV with the supercell's settings. Unless it is said below, a deep level stays put while those edges move, so its depth changes by that edge's shift.", "It isn't clear whether one of its orbitals shifts with a band edge from r²SCAN to HSE06, which leaves its donor level (between 0.55 and 0.88 eV below the conduction-band bottom) unsettled.", "At a charge of −1, its 4 nearest Ga (at first 2.44 Å away) move about 0.4 Å inwards.", "At a charge of +1 it or the atoms near it can rearrange, but the best such structure that was found misses being stable by 0.39 eV where it comes nearest: its 4 nearest Ga (at first 2.44 Å away) move by up to 0.5 Å outwards and 0.4 Å inwards.", "These energies put the crystal 12 meV per atom above its competing phases of other formulas, which is within the functional's error, so it is taken as level with them, which narrows the chemical potentials' range or fixes them.", "The charge +1 would be stable if its energy weren't taken to move with the valence-band top from r²SCAN to HSE06. In our runs HSE06 gave about two thirds of such defects a positive charge, so any level near that band may be wrong, and +1 may be stable. The hole at a charge of 0 may then be deep, so that charge's energy and levels aren't settled. That charge may be the lowest in mid-gap, so the energy there isn't settled. With the Fermi level at the valence-band top, Se on As's site and a distant vacancy of Se together cost 0.8 eV less, so there this vacancy may turn into such a pair.", "These numbers aren't settled, and are only for information. The charges that came out stable are 0 and −1. With the Fermi level at the valence-band top, the formation energy came out at 3.38 eV at a charge of +1 and 2.99 eV at 0. Counted from the valence-band top, the runs put the level (0/−1) at 0.05 eV. In mid-gap the formation energy came out at 2.60 eV.", "At a charge of −2, where it isn't stable, the last carriers may be the band's own, which only so small a cell holds near the defect. The size correction reaches 1.7 eV, so the energy at a charge of −3 is less sure."]}, "run_times": {"this_property": ["Our DFT code, r²SCAN single point (6 atoms, 64 k-points): 6 s on 4 vCPUs (AMD EPYC).", "Our DFT code, HSE06 single point with band energies, 2 runs (6 atoms, 147 k-points): 45 s (bands at 1 k-point) and 72 s (bands at 3 k-points) on 16 vCPUs (AMD EPYC).", "Our DFT code, HSE06 single point (6 atoms, 147 k-points): 40 s on 16 vCPUs (AMD EPYC).", "Our DFT code, r²SCAN single point with band energies (6 atoms, 144 k-points, bands at 4 k-points): 8 s on 4 vCPUs (AMD EPYC).", "Our DFT code, r²SCAN DFPT permittivity and Born charges with their ground state (6 atoms, 64 k-points): 4.4 min on 4 vCPUs (AMD EPYC).", "Our DFT code, r²SCAN DFPT Γ-point phonons with their ground state (6 atoms, 64 k-points): 14 min on 4 vCPUs (AMD EPYC).", "pydefect, finite-size charge corrections, 19 runs: 2 to 3 s each on 4 vCPUs, summing to 43 s.", "Its runs, timed or not, include those on the perfect crystal, and any on an element, but not those behind its hull of competing phases."]}}